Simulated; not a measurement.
{"formula": "YSbS3", "space_group": "P2_1/m", "property": "point defect", "of": {"defect": "Sb on S's site", "site": ["S", "2e", 0.462, 0.25, 0.3345]}, "method": {"name": "HSE06 supercell at one k-point, with the atoms held where r²SCAN+rVV10 left them after a search in PBEsol, and corrected for its size", "program": "VASP 6.6.1, with our DFT code for the band gap and the permittivities, our DFT code for the step to the valence-band top, and pydefect 0.10.1 for the correction", "known_error": "This sort of defect wasn't checked systematically, but donors' levels deeper than 0.1 eV were 0.3 eV from measured ones on average, and anion vacancies' 0.5 eV. Any check of this hybrid's levels against measurement, here or in the notes, used r²SCAN's step from the supercell's highest filled level to the valence-band top. None was repeated with the hybrid's own step, which is used here. That step is calculated in our DFT code, and is taken to be the same in VASP."}, "notes": ["Only the nearest neighbours are listed, so longer bonds may be left out.", "The remaining notes are on the crystal's structure and ground state.", "Without spin–orbit coupling, a narrow gap in r²SCAN+rVV10 of a compound of Sb, Te, Hg or Tl can be too wide as well as too narrow."], "caution": "Some of these results are doubtful; see the notes after them.", "values": {"host_band_gap_eV": 1.38, "stable_charges": [1, -1], "transition_levels": [{"charges": "+1/-1", "above_valence_band_eV": 0.85, "below_conduction_band_eV": 0.54}]}, "structure": {"cell": {"a": 7.529, "b": 3.992, "c": 7.664, "beta": 94.54}, "sites": [["Y", "2e", 0.0853, 0.25, 0.241], ["Sb", "2e", 0.4096, 0.25, 0.8234], ["S", "2e", 0.1298, 0.25, 0.6258], ["S", "2e", 0.462, 0.25, 0.3345], ["S", "2e", 0.8115, 0.25, 0.9727]], "relaxed_in": "r²SCAN+rVV10", "starting_structure": "a calculated one from the Alexandria database"}, "ground_state": {"method": "r²SCAN+rVV10", "program": "our DFT code", "energy_above_hull_meV_per_atom": 32, "magnetic_order": "none"}, "notes_on_the_results": {"notes": ["Charges from +1 to −1 were calculated, in a supercell of 50 atoms whose images lie 11.0 Å apart. There, at one mean-value k-point, away from Γ, VASP relaxed eleven defect structures with PBEsol, and then, with r²SCAN+rVV10, the best at each charge that the defect held. A relaxation stops, often at its first step in the second functional, once it is predicted to gain under 4 meV more in the first or 8 meV in the second, and that gain is counted. One that runs out of steps may have up to 50 meV left. The size correction (after Kumagai and Oba) uses a static permittivity of 14 to 41 by axis. Of three sites it is on the one that is lowest at a charge of −1, by 0.96 and 1.10 eV in PBEsol. Its other charges were started only there, and on another site its levels may differ.", "VASP then ran HSE06 on three of the defect's structures and on the perfect cell, with the atoms held. Those are the states that were stable in r²SCAN or might become so, and the hybrid hasn't tested any other charge. The valence-band top is the perfect cell's highest level, moved by HSE06's own step from its k-point to the true top, and the gap of 1.4 eV is HSE06's by our DFT code. These values leave out spin–orbit coupling, which narrows the ground state's gap by 0.02 eV. The step from the perfect cell's highest filled level to the valence-band top is 0.37 eV, by two HSE06 runs in our DFT code on r²SCAN+rVV10's structures: the perfect supercell at its one k-point, and the crystal's own cell on a k-mesh. Having only one k-point shifts that level, usually downwards through the exact exchange, and counting the step from it cancels that error.", "As the Fermi level rises through the gap, the defect's charge goes from +1 to −1. (+1/−1) lies 0.85 eV above the valence-band top and 0.54 eV below the conduction-band bottom. It takes more than one electron at once (negative U), and there the charge 0 lies 0.34 eV higher.", "Counting from the valence-band top, the study from r²SCAN+rVV10's energies, in the same gap, has (+1/−1) at 0.83 eV.", "At a charge of −1, it has 3 Sb at 2.83 to 2.90 Å, 1 Y at 3.06 Å and 3 S at 3.29 to 3.36 Å, where S had 2 Sb at 2.56 Å, 1 Y at 2.87 Å and 3 S at 3.24 to 3.48 Å, and lies 0.4 Å off the site. At a charge of +1, it has 1 S at 2.48 Å, 2 Sb at 2.79 to 2.92 Å and 1 Y at 3.06 Å, where S had 2 Sb at 2.56 Å and 1 Y at 2.87 Å, and lies 0.3 Å off the site, and one S atom has moved 0.8 Å towards the defect's site.", "The remaining notes are on the crystal's structure and ground state.", "The crystal's relaxation moved far from the starting structure.", "The crystal's strongest bonds, judged by their lengths, formed layers before its relaxation, and now form a three-dimensional network."]}, "run_times": {"this_property": ["Our DFT code, r²SCAN single point, 2 runs (10 atoms): 9 s (40 k-points) and 15 s (168 k-points) on 4 vCPUs (AMD EPYC).", "Our DFT code, r²SCAN single point with band energies (10 atoms, 40 k-points, bands at 93 k-points): 6 s on 16 vCPUs (AMD EPYC).", "Our DFT code, r²SCAN single point with band energies (10 atoms, 40 k-points, bands at 11 k-points): 7 s on 4 vCPUs (AMD EPYC).", "Our DFT code, HSE06 single point with band energies (10 atoms, 72 k-points, bands at 1 k-point): 77 s on 16 vCPUs (Intel Xeon).", "Our DFT code, r²SCAN single point with band energies (10 atoms, 96 k-points, bands at 4 k-points): 10 s on 4 vCPUs (Intel Xeon).", "Our DFT code, r²SCAN DFPT Γ-point phonons, permittivity and Born charges with their ground state (10 atoms, 90 k-points, further k-points of its own for the field's response): 66 s on 16 vCPUs (Intel Xeon).", "pydefect, finite-size charge corrections, 13 runs: 2 to 3 s each on 4 vCPUs, summing to 28 s.", "Our DFT code, HSE06 single point of the perfect supercell for the step to the valence-band top (50 atoms, 1 k-point): 14 s on 16 vCPUs (Intel Xeon).", "Our DFT code, HSE06 single point with band edges for the step to the valence-band top (10 atoms, 112 k-points): 18 s on 16 vCPUs (Intel Xeon).", "Its runs, timed or not, include those on the perfect crystal, and the semilocal search for the defect's structures."]}}